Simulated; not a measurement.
{"formula": "HgC10N2H8Br2", "space_group": "Cmmm", "property": "orbital make-up of the electronic states", "method": {"name": "r²SCAN+rVV10, with Löwdin's projections of the states", "program": "our DFT code", "known_error": "In our tests on 61 crystals, our DFT code and VASP agreed within 0.05 eV on a centre and 1 point on a share nine times in ten, but another choice of orbitals often changes a share by 10 to 60% of itself, and typically moves a centre by 0.1 eV, or by 0.3 for an early metal's d and 0.7 for a metal's p."}, "notes": ["Our DFT code projects the states on free atoms' orbitals, made orthogonal by Löwdin's method, and our own script averages over energy, so counts and shares are approximate.", "A shell's centre is the mean energy of the middle 80% of its filled states, over all its element's atoms, and its marks are the means around their 10% and 90% points. Its count includes its share of the bonds, so a formally empty shell has one too.", "Energies are from the valence-band top, and states are counted down to −12 eV, or −17 for Hg 5d. A shell may have gaps between its marks, so its centre is a mean and needn't be a level. Weight in a distant band can pull a mark far out, and the centre too.", "The shares of the highest filled and the lowest empty state are means over any states that are degenerate with them. Those within 0.3 eV can differ, since a flatter band nearby can outweigh that state.", "The rest of the states lies in shells that aren't named, such as most elements' outer s, or in no orbital, as between the atoms. Most metals' empty p shells aren't projected on, so their neighbours' counts and shares take in part of that weight.", "These states are calculated without spin–orbit coupling, which would split Br 4p and Hg 5d.", "The remaining notes are on the crystal's structure and ground state.", "The gap in r²SCAN+rVV10 is typically 20 to 30% too narrow, by our tests."], "caution": "Some of these results are doubtful; see the notes after them.", "values": {"filled_shells": {"N 2p": {"electrons_per_atom": 3.6, "centre_eV": -5.22, "lower_mark_eV": -10.2, "upper_mark_eV": -1.6}, "H 1s": {"electrons_per_atom": 0.7, "centre_eV": -6.37, "lower_mark_eV": -10.2, "upper_mark_eV": -3.7}, "Hg 5d": {"electrons_per_atom": 9.9, "centre_eV": -5.47, "lower_mark_eV": -6.3, "upper_mark_eV": -3.9}, "C 2p": {"electrons_per_atom": 2.7, "centre_eV": -5.34, "lower_mark_eV": -9.6, "upper_mark_eV": -1.8}, "Br 4p": {"electrons_per_atom": 5.7, "centre_eV": -1.17, "lower_mark_eV": -3.1, "upper_mark_eV": -0.4}}, "shares_within_0.3_eV_of_the_valence_band_top_percent": {"Br 4p": 67, "N 2p": 13, "Hg 5d": 11, "C 2p": 4, "H 1s": 1, "the rest": 4}, "shares_within_0.3_eV_of_the_conduction_band_bottom_percent": {"C 2p": 68, "N 2p": 27, "Br 4p": 1, "the rest": 4}, "shares_of_the_highest_filled_state_percent": {"Br 4p": 92, "Hg 5d": 6, "C 2p": 2}, "shares_of_the_lowest_empty_state_percent": {"C 2p": 69, "N 2p": 26, "the rest": 4}}, "structure": {"cell": {"a": 11.62, "b": 12.635, "c": 3.869}, "sites": [["N", "4g", 0.1966, 0, 0], ["H", "8p", 0.0846, 0.3289, 0], ["H", "8p", 0.203, 0.1625, 0], ["Hg", "2a", 0, 0, 0], ["C", "4g", 0.4364, 0, 0], ["C", "8p", 0.1263, 0.4055, 0], ["C", "8p", 0.2452, 0.4088, 0], ["Br", "4j", 0, 0.1703, 0.5]], "relaxed_in": "r²SCAN+rVV10", "starting_structure": "a measured one from the Crystallography Open Database"}, "ground_state": {"method": "r²SCAN+rVV10", "program": "our DFT code", "energy_above_hull_meV_per_atom": 251, "magnetic_order": "none"}, "notes_on_the_results": {"notes": ["What a shell has below the lowest energy that is counted, as in the 2s bands of N, O and F, is left out, so its count can be short. That limit may run through a band here, so the marks and centres of N 2p and H 1s may depend on it."]}, "run_times": {"this_property": ["Our DFT code, r²SCAN+rVV10 single point with density of states (23 atoms, 63 k-points, 686-point k-mesh for the density of states): 20 s on 16 vCPUs (AMD EPYC)."]}}